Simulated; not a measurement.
{"material": "PdPb₂ on AlGaN₂(0001)", "family": "contacts to nitride semiconductors", "design": {"semiconductor": "AlGaN2", "face": "(0001)", "contact": "PdPb2"}, "name": "PdPb₂ on AlGaN₂(0001)", "semiconductor": "AlGaN2", "semiconductor_face": "(0001)", "contact": "PdPb2", "contact_structure": "relaxed from COD 1524520", "contact_space_group": "I4/mcm", "spin": "none, so any magnetic order is left out", "terminating_element": null, "segregated_element": null, "method": "Periodic cells of alternating semiconductor and contact, each with two interfaces and its own orientation of the contact, which takes the strain. The learned potential PET-MAD chose each cell's endings and arrangement. Our DFT code then relaxed all but the semiconductor's middle in r²SCAN (PAW, 480 eV). A barrier joins r²SCAN's Fermi level to the bulk's HSE06 band edges through the electrostatic potential in that middle, with spin–orbit coupling in the valence edge. It is the named face's, and the interface energy is the mean of that face's and the opposite one's. The interface energy is against the bulk semiconductor and the strained contact, whose strain energy is the learned potential's, at the chemical potentials given, which are in the middle of any range that is left free, and against the pure element for any added atoms. That with no reservoir has each cell at the potentials that favour it least, of those that the two crystals allow with the difference between the two mixed elements held as given. A relaxation has settled once its forces are under 0.12 eV/Å and the next step promises under 0.03 eV, or once they are under 0.35 eV/Å and two steps have gained under 0.03 eV.", "check_against_measurements": {"summary": "This method failed its comparison with measurements on such contacts. Against published electron barriers of 13 contacts on GaN and AlN, it was 1.16 eV off (root mean square), though studies of n-type and p-type layers differ by more than that among themselves. Within one study, the difference between two contacts was 1.00 eV off, which is worse than the 0.42 eV of predicting none. AlGaN₂, BN, most compounds and interface energies are unchecked. That comparison came before the search was made to favour stoichiometric faces, and a rerun of most of its cases was still worse than predicting none. The calculated gaps of GaN and AlN are 3.15 and 5.61 eV, against a measured 3.43 (Liu et al., MRS Proceedings) and 6.02 (Physical Review B 82, 075208, 2010). So these values are this method's, and aren't known to be a real contact's.", "properties": {}}, "notes": ["across this face the ordered alloy is a stack of pure planes, and each face is tried with only three of its four endings, so which parent compound's layer the contact meets, and a surplus of up to a plane, needn't be a preference", "on this polar face the barrier is rough, as the potential's slope in the semiconductor's middle is followed in a straight line to the face", "every interface is clean and at 0 K; the search lets the outer 3 to 4 Å of each crystal mix, which for a reactive metal can take up most or all of the contact, as that may be only 11 Å thick", "the search is short and can miss the lowest arrangement, and the barriers have no image lowering or band bending", "the k-mesh is shifted to leave out the zone's centre, so states at a band's very edge aren't sampled; a negative barrier means that the Fermi level lies in the band, and its size is rough", "VASP supplied the band edges' small steps from the k-mesh to the true extrema, and the spin–orbit shift", "the two mixed elements' chemical potentials differ as the energies of formation of AlN and GaN do, or as nearly as the contact allows", "in choosing the cells, any more or less N than a stoichiometric face has was priced at whichever end of the semiconductor's range of chemical potentials favours it least", "AlGaN₂ is an ordered crystal, which stands for the alloy with equal parts", "the search could add or remove outer atoms, so the element that meets the contact needn't be the one that usually ends this face"], "electron_barrier_eV": 1.47, "hole_barrier_eV": 2.72, "hse06_band_gap_eV": 4.18, "interface_energy_J_per_m2": 1.5, "interface_energy_with_no_reservoir_J_per_m2": 1.6, "values_are": "means over the cells", "cells_without_a_result": 0, "barrier_standard_error_eV": 0.14, "barrier_standard_error_is": "from the 0.27 eV by which such a contact's cells usually scatter", "chemical_potentials_against_the_elements_eV": {"Al": -2.6, "Ga": -0.65, "N": -0.65, "Pd": -0.33, "Pb": -0.17}, "cells": [{"contact_face": "(101)", "contact_strains_percent": [-0.1, -4.9], "area_angstrom2": 60.0, "formula": "Al28Ga35N63Pb24Pd14", "electron_barrier_eV": 1.58, "hole_barrier_eV": 2.61, "interface_energy_J_per_m2": 1.51, "rough_electron_barrier_at_the_opposite_face_eV": 2.89, "k_mesh": [6, 2, 1], "largest_force_eV_per_angstrom": 0.093, "relaxation_settled": true, "thickest_mixed_layer_angstrom": 0.0, "contact_atoms": 38, "contact_atoms_over_3.6_angstrom_from_the_semiconductors": 24, "structure_from_the_learned_potential": {"lattice_angstrom": [[0.0, 5.448, 0.0], [-11.009, -2.724, 0.0], [-3.495, -2.025, 37.932]], "species": ["Pb", "Pb", "Pd", "Pd", "Pb", "Pb", "Pb", "Pb", "Pd", "Pb", "Pb", "Pd", "Pd", "N", "N", "N", "N", "N", "N", "N", "Ga", "Ga", "Ga", "Ga", "Ga", "Ga", "Ga", "N", "N", "N", "N", "N", "N", "N", "Al", "Al", "Al", "Al", "Al", "Al", "Al", "N", "N", "N", "N", "N", "N", "N", "Ga", "Ga", "Ga", "Ga", "Ga", "Ga", "Ga", "N", "N", "N", "N", "N", "N", "N", "Al", "Al", "Al", "Al", "Al", "Al", "Al", "N", "N", "N", "N", "N", "N", "N", "Ga", "Ga", "Ga", "Ga", "Ga", "Ga", "Ga", "N", "N", "N", "N", "N", "N", "N", "Al", "Al", "Al", "Al", "Al", "Al", "Al", "N", "N", "N", "N", "N", "N", "N", "Ga", "Ga", "Ga", "Ga", "Ga", "Ga", "Ga", "N", "N", "N", "N", "N", "N", "N", "Al", "Al", "Al", "Al", "Al", "Al", "Al", "N", "N", "N", "N", "N", "N", "Ga", "N", "Ga", "Ga", "Ga", "Ga", "Ga", "Ga", "Pd", "Pb", "Pd", "Pb", "Pd", "Pb", "Pb", "Pb", "Pb", "Pd", "Pd", "Pb", "Pb", "Pb", "Pb", "Pd", "Pd", "Pb", "Pb", "Pb", "Pb", "Pd", "Pd", "Pb", "Pb"], "cartesian_positions_angstrom": [[-5.938, 2.235, -15.557], [-11.416, 0.747, -15.554], [-2.91, 2.216, -15.458], [-8.383, 0.847, -15.444], [-3.62, -0.51, -15.225], [-9.138, -1.952, -14.953], [-6.344, -0.222, -12.755], [-0.624, 0.247, -12.728], [-1.526, 2.911, -12.788], [-9.579, 0.346, -12.682], [-4.339, 2.594, -12.659], [-7.562, 2.451, -12.814], [-3.377, -0.08, -12.601], [-7.849, 2.705, -10.606], [-1.57, 2.735, -10.555], [-3.155, -0.002, -10.472], [-6.293, -0.026, -10.468], [-0.022, 0.022, -10.491], [-4.7, 2.707, -10.41], [-9.44, 0.011, -10.44], [-6.306, 1.805, -9.875], [-7.866, -0.949, -9.881], [-1.584, 4.524, -9.855], [-9.425, 1.861, -9.879], [-3.104, 1.806, -9.831], [-4.711, -0.911, -9.825], [-0.024, 1.835, -9.85], [-6.298, 1.811, -7.897], [-7.866, -0.92, -7.905], [-9.435, 1.827, -7.906], [-1.572, 4.534, -7.883], [-4.718, -0.91, -7.867], [-3.133, 1.812, -7.87], [-0.006, 1.821, -7.886], [-9.434, 0.004, -7.341], [-4.72, 2.716, -7.325], [-6.297, -0.004, -7.326], [0.0, 0.002, -7.327], [-7.863, 2.722, -7.32], [-3.143, -0.004, -7.309], [-1.571, 2.725, -7.303], [-9.436, 0.002, -5.437], [-6.296, -0.001, -5.427], [-7.865, 2.724, -5.424], [-3.145, -0.002, -5.415], [-4.72, 2.72, -5.425], [0.0, 0.001, -5.429], [-1.571, 2.725, -5.412], [-11.005, -0.907, -4.764], [-7.866, -0.907, -4.765], [-9.437, 1.815, -4.765], [-4.722, -0.91, -4.765], [-6.293, 1.814, -4.763], [-1.57, 4.542, -4.758], [-3.147, 1.816, -4.76], [-11.009, -0.908, -2.798], [-7.864, -0.908, -2.798], [-9.436, 1.816, -2.798], [-4.718, -0.908, -2.798], [-6.291, 1.816, -2.798], [-1.573, 4.54, -2.798], [-3.145, 1.816, -2.798], [-9.436, 0.0, -2.226], [-6.291, 0.0, -2.226], [-7.864, 2.724, -2.226], [-3.145, 0.0, -2.226], [-4.718, 2.724, -2.226], [0.0, 0.0, -2.226], [-1.573, 2.724, -2.226], [-9.436, 0.0, -0.334], [-6.291, 0.0, -0.334], [-7.864, 2.724, -0.334], [-3.145, 0.0, -0.334], [-4.718, 2.724, -0.334], [0.0, 0.0, -0.334], [-1.573, 2.724, -0.334], [-11.009, -0.908, 0.334], [-7.864, -0.908, 0.334], [-9.436, 1.816, 0.334], [-4.718, -0.908, 0.334], [-6.291, 1.816, 0.334], [-1.573, 4.54, 0.334], [-3.145, 1.816, 0.334], [-11.009, -0.908, 2.3], [-7.864, -0.908, 2.3], [-9.436, 1.816, 2.3], [-4.718, -0.908, 2.3], [-6.291, 1.816, 2.3], [-1.573, 4.54, 2.3], [-3.145, 1.816, 2.3], [-9.436, 0.0, 2.872], [-6.291, 0.0, 2.872], [-7.864, 2.724, 2.872], [-3.145, 0.0, 2.872], [-4.718, 2.724, 2.872], [0.0, 0.0, 2.872], [-1.573, 2.724, 2.872], [-9.439, 0.004, 4.785], [-6.302, -0.0, 4.77], [-7.871, 2.724, 4.779], [-3.144, 0.0, 4.779], [-4.723, 2.721, 4.766], [0.008, 0.001, 4.776], [-1.567, 2.724, 4.769], [-11.009, -0.91, 5.432], [-7.869, -0.91, 5.43], [-9.438, 1.818, 5.446], [-4.728, -0.909, 5.402], [-6.297, 1.816, 5.416], [-1.56, 4.538, 5.415], [-3.143, 1.828, 5.409], [-4.731, -0.911, 7.371], [-6.294, 1.816, 7.387], [-0.004, 1.812, 7.412], [-1.552, 4.536, 7.393], [-3.14, 1.834, 7.385], [-9.442, 1.817, 7.452], [-7.866, -0.911, 7.415], [-3.144, -0.002, 7.849], [-4.728, 2.724, 7.933], [-6.292, 0.01, 7.943], [-7.846, 2.721, 7.971], [-9.445, -0.018, 7.971], [-1.562, 2.727, 7.969], [-0.012, 0.016, 7.997], [-3.139, -0.003, 9.721], [-4.727, 2.725, 9.846], [-6.286, 0.014, 9.85], [-9.441, -0.031, 9.887], [-1.571, 2.728, 9.898], [-7.827, 2.712, 9.899], [-7.838, -0.912, 10.5], [-0.027, 0.029, 9.951], [-3.162, 1.776, 10.402], [-9.44, 1.812, 10.417], [-1.632, 4.55, 10.521], [-4.7, -0.896, 10.438], [-6.243, 1.797, 10.661], [-0.006, 1.863, 10.747], [-3.421, -0.104, 12.484], [-3.064, 2.656, 13.158], [-5.752, 1.466, 13.209], [-8.59, 1.202, 13.04], [-11.03, -0.219, 13.228], [-0.725, 5.299, 13.476], [-6.338, -1.295, 13.175], [-9.121, -1.418, 15.197], [-3.814, -0.036, 15.325], [-4.519, 2.694, 15.709], [-10.036, 1.308, 15.612], [-1.527, 2.644, 16.009], [-7.044, 1.316, 15.98], [-0.738, 0.03, 17.562], [-6.25, -1.318, 17.581], [-3.261, 4.099, 18.004], [-8.821, 2.727, 17.942], [-4.028, 1.393, 18.425], [-9.574, 0.01, 18.322], [-1.336, 2.796, 19.86], [-6.873, 1.395, 19.798], [-2.142, 0.083, 20.355], [-7.649, -1.283, 20.226], [-4.633, 4.087, 20.702], [-10.168, 2.776, 20.686]]}, "structure_relaxed_in_r2scan": {"lattice_angstrom": [[0.0, 5.448, 0.0], [-11.009, -2.724, 0.0], [-3.505, -2.033, 37.921]], "species": ["Pb", "Pb", "Pd", "Pd", "Pb", "Pb", "Pb", "Pb", "Pd", "Pb", "Pb", "Pd", "Pd", "N", "N", "N", "N", "N", "N", "N", "Ga", "Ga", "Ga", "Ga", "Ga", "Ga", "Ga", "N", "N", "N", "N", "N", "N", "N", "Al", "Al", "Al", "Al", "Al", "Al", "Al", "N", "N", "N", "N", "N", "N", "N", "Ga", "Ga", "Ga", "Ga", "Ga", "Ga", "Ga", "N", "N", "N", "N", "N", "N", "N", "Al", "Al", "Al", "Al", "Al", "Al", "Al", "N", "N", "N", "N", "N", "N", "N", "Ga", "Ga", "Ga", "Ga", "Ga", "Ga", "Ga", "N", "N", "N", "N", "N", "N", "N", "Al", "Al", "Al", "Al", "Al", "Al", "Al", "N", "N", "N", "N", "N", "N", "N", "Ga", "Ga", "Ga", "Ga", "Ga", "Ga", "Ga", "N", "N", "N", "N", "N", "N", "N", "Al", "Al", "Al", "Al", "Al", "Al", "Al", "N", "N", "N", "N", "N", "N", "Ga", "N", "Ga", "Ga", "Ga", "Ga", "Ga", "Ga", "Pd", "Pb", "Pd", "Pb", "Pd", "Pb", "Pb", "Pb", "Pb", "Pd", "Pd", "Pb", "Pb", "Pb", "Pb", "Pd", "Pd", "Pb", "Pb", "Pb", "Pb", "Pd", "Pd", "Pb", "Pb"], "cartesian_positions_angstrom": [[-5.844, 2.205, -15.54], [-11.393, 0.725, -15.513], [-2.888, 2.214, -15.497], [-8.218, 0.797, -15.28], [-3.578, -0.497, -15.219], [-9.133, -1.997, -14.855], [-6.344, -0.243, -12.777], [-0.67, 0.26, -12.725], [-1.5, 2.922, -12.764], [-9.595, 0.406, -12.671], [-4.32, 2.6, -12.629], [-7.525, 2.47, -12.771], [-3.409, -0.088, -12.594], [-7.849, 2.713, -10.576], [-1.576, 2.735, -10.532], [-3.16, 0.0, -10.453], [-6.296, -0.027, -10.466], [-0.027, 0.027, -10.488], [-4.696, 2.706, -10.389], [-9.44, 0.015, -10.448], [-6.308, 1.801, -9.88], [-7.865, -0.941, -9.883], [-1.588, 4.525, -9.858], [-9.43, 1.866, -9.881], [-3.105, 1.802, -9.822], [-4.717, -0.907, -9.826], [-0.025, 1.838, -9.854], [-6.301, 1.812, -7.889], [-7.871, -0.916, -7.897], [-9.438, 1.828, -7.901], [-1.575, 4.536, -7.876], [-4.721, -0.908, -7.857], [-3.133, 1.812, -7.855], [-0.007, 1.825, -7.881], [-9.437, 0.006, -7.338], [-4.722, 2.717, -7.326], [-6.3, -0.002, -7.326], [-0.003, 0.005, -7.328], [-7.866, 2.724, -7.322], [-3.144, -0.005, -7.307], [-1.571, 2.728, -7.302], [-9.436, 0.004, -5.43], [-6.296, -0.001, -5.421], [-7.866, 2.724, -5.42], [-3.146, -0.002, -5.409], [-4.721, 2.72, -5.42], [0.0, 0.002, -5.424], [-1.571, 2.726, -5.406], [-11.005, -0.907, -4.768], [-7.867, -0.907, -4.769], [-9.438, 1.816, -4.769], [-4.722, -0.911, -4.769], [-6.293, 1.814, -4.768], [-1.571, 4.542, -4.763], [-3.148, 1.816, -4.765], [-11.009, -0.908, -2.798], [-7.864, -0.908, -2.798], [-9.436, 1.816, -2.798], [-4.718, -0.908, -2.798], [-6.291, 1.816, -2.798], [-1.573, 4.54, -2.798], [-3.145, 1.816, -2.798], [-9.436, 0.0, -2.226], [-6.291, 0.0, -2.226], [-7.864, 2.724, -2.226], [-3.145, 0.0, -2.226], [-4.718, 2.724, -2.226], [0.0, 0.0, -2.226], [-1.573, 2.724, -2.226], [-9.436, 0.0, -0.334], [-6.291, 0.0, -0.334], [-7.864, 2.724, -0.334], [-3.145, 0.0, -0.334], [-4.718, 2.724, -0.334], [0.0, 0.0, -0.334], [-1.573, 2.724, -0.334], [-11.009, -0.908, 0.334], [-7.864, -0.908, 0.334], [-9.436, 1.816, 0.334], [-4.718, -0.908, 0.334], [-6.291, 1.816, 0.334], [-1.573, 4.54, 0.334], [-3.145, 1.816, 0.334], [-11.009, -0.908, 2.3], [-7.864, -0.908, 2.3], [-9.436, 1.816, 2.3], [-4.718, -0.908, 2.3], [-6.291, 1.816, 2.3], [-1.573, 4.54, 2.3], [-3.145, 1.816, 2.3], [-9.436, 0.0, 2.872], [-6.291, 0.0, 2.872], [-7.864, 2.724, 2.872], [-3.145, 0.0, 2.872], [-4.718, 2.724, 2.872], [0.0, 0.0, 2.872], [-1.573, 2.724, 2.872], [-9.44, 0.008, 4.779], [-6.3, 0.004, 4.764], [-7.872, 2.727, 4.774], [-3.141, 0.003, 4.773], [-4.722, 2.725, 4.76], [0.007, 0.006, 4.771], [-1.565, 2.727, 4.764], [-11.009, -0.907, 5.439], [-7.87, -0.905, 5.433], [-9.44, 1.821, 5.451], [-4.728, -0.906, 5.405], [-6.296, 1.82, 5.419], [-1.558, 4.54, 5.421], [-3.142, 1.831, 5.411], [-4.732, -0.901, 7.359], [-6.294, 1.825, 7.379], [-0.005, 1.82, 7.409], [-1.554, 4.542, 7.385], [-3.141, 1.842, 7.369], [-9.443, 1.826, 7.437], [-7.869, -0.903, 7.4], [-3.145, 0.008, 7.861], [-4.725, 2.734, 7.942], [-6.295, 0.016, 7.953], [-7.851, 2.731, 7.98], [-9.443, -0.007, 7.988], [-1.567, 2.734, 7.986], [-0.012, 0.022, 8.013], [-3.14, 0.011, 9.714], [-4.721, 2.738, 9.839], [-6.282, 0.025, 9.845], [-9.439, -0.018, 9.888], [-1.575, 2.737, 9.902], [-7.831, 2.725, 9.887], [-7.834, -0.9, 10.557], [-0.028, 0.039, 9.95], [-3.164, 1.779, 10.456], [-9.436, 1.829, 10.464], [-1.643, 4.562, 10.549], [-4.696, -0.886, 10.467], [-6.246, 1.816, 10.643], [-0.005, 1.871, 10.752], [-3.477, -0.119, 12.517], [-3.115, 2.64, 13.183], [-5.803, 1.471, 13.148], [-8.669, 1.163, 13.042], [-11.077, -0.274, 13.245], [-0.791, 5.253, 13.528], [-6.364, -1.294, 13.223], [-9.08, -1.469, 15.108], [-3.768, -0.084, 15.376], [-4.491, 2.643, 15.741], [-10.018, 1.256, 15.603], [-1.522, 2.618, 16.01], [-7.003, 1.286, 15.983], [-0.718, -0.001, 17.599], [-6.219, -1.369, 17.609], [-3.19, 4.079, 18.066], [-8.8, 2.675, 17.884], [-3.972, 1.358, 18.483], [-9.564, -0.047, 18.277], [-1.269, 2.74, 19.942], [-6.866, 1.361, 19.784], [-2.067, 0.035, 20.512], [-7.739, -1.311, 20.205], [-4.58, 4.072, 20.739], [-10.146, 2.712, 20.744]]}}, {"contact_face": "(112)", "contact_strains_percent": [-3.7, -4.7], "area_angstrom2": 51.4, "formula": "Al24Ga30N54Pb18Pd12", "electron_barrier_eV": 1.41, "hole_barrier_eV": 2.78, "interface_energy_J_per_m2": 1.46, "rough_electron_barrier_at_the_opposite_face_eV": 2.91, "k_mesh": [6, 4, 1], "largest_force_eV_per_angstrom": 0.096, "relaxation_settled": true, "thickest_mixed_layer_angstrom": 0.0, "contact_atoms": 30, "contact_atoms_over_3.6_angstrom_from_the_semiconductors": 18, "structure_from_the_learned_potential": {"lattice_angstrom": [[0.0, 5.448, 0.0], [-9.436, 0.0, 0.0], [-3.985, 1.791, 36.462]], "species": ["Pb", "Pd", "Pd", "Pb", "Pb", "Pb", "Pd", "Pb", "Pb", "Pd", "Pd", "N", "N", "N", "N", "N", "N", "Ga", "Ga", "Ga", "Ga", "Ga", "Ga", "N", "N", "N", "N", "N", "N", "Al", "Al", "Al", "Al", "Al", "Al", "N", "N", "N", "N", "N", "N", "Ga", "Ga", "Ga", "Ga", "Ga", "Ga", "N", "N", "N", "N", "N", "N", "Al", "Al", "Al", "Al", "Al", "Al", "N", "N", "N", "N", "N", "N", "Ga", "Ga", "Ga", "Ga", "Ga", "Ga", "N", "N", "N", "N", "N", "N", "Al", "Al", "Al", "Al", "Al", "Al", "N", "N", "N", "N", "N", "N", "Ga", "Ga", "Ga", "Ga", "Ga", "Ga", "N", "N", "N", "N", "N", "N", "Al", "Al", "Al", "Al", "Al", "Al", "N", "N", "N", "N", "N", "N", "Ga", "Ga", "Ga", "Ga", "Ga", "Ga", "Pd", "Pd", "Pb", "Pb", "Pd", "Pb", "Pb", "Pd", "Pd", "Pb", "Pb", "Pb", "Pb", "Pd", "Pd", "Pb", "Pb", "Pb", "Pb"], "cartesian_positions_angstrom": [[-9.279, 1.127, -15.73], [-5.392, 3.667, -15.407], [-0.724, 3.795, -15.504], [-6.16, 0.956, -15.242], [-2.979, 2.353, -14.732], [-7.604, 2.844, -12.709], [-4.825, 2.726, -12.704], [-0.07, 0.065, -12.69], [-3.478, 5.221, -12.68], [-1.228, 2.917, -12.719], [-6.342, 0.016, -12.665], [-4.721, 2.715, -10.548], [-1.542, 2.729, -10.575], [-6.309, 5.438, -10.513], [-7.85, 2.729, -10.433], [-3.165, 5.428, -10.439], [-0.01, 0.006, -10.421], [-3.132, 1.832, -9.931], [-6.269, 1.797, -9.863], [-4.756, 4.515, -9.849], [-9.439, 1.839, -9.843], [-1.586, 4.515, -9.85], [-7.855, 4.547, -9.826], [-3.14, 1.823, -7.925], [-6.282, 1.809, -7.886], [-4.728, 4.532, -7.885], [-1.575, 4.532, -7.886], [-0.002, 1.819, -7.878], [-7.862, 4.543, -7.868], [-3.149, 0.005, -7.346], [-4.71, 2.717, -7.327], [-0.005, -0.0, -7.321], [-7.858, 2.721, -7.322], [-1.578, 2.721, -7.319], [-6.29, -0.001, -7.309], [-6.291, 5.448, -5.415], [-7.862, 2.722, -5.423], [-3.148, 5.451, -5.438], [-4.715, 2.722, -5.427], [-0.004, 0.0, -5.423], [-1.577, 2.723, -5.422], [-7.866, 4.539, -4.763], [-9.437, 1.816, -4.764], [-4.715, 4.539, -4.766], [-6.289, 1.817, -4.762], [-1.578, 4.542, -4.767], [-3.146, 1.813, -4.763], [-7.864, 4.54, -2.798], [-9.436, 1.816, -2.798], [-4.718, 4.54, -2.798], [-6.291, 1.816, -2.798], [-1.573, 4.54, -2.798], [-3.145, 1.816, -2.798], [-6.291, 5.448, -2.226], [-7.864, 2.724, -2.226], [-3.145, 5.448, -2.226], [-4.718, 2.724, -2.226], [0.0, 0.0, -2.226], [-1.573, 2.724, -2.226], [-6.291, 5.448, -0.334], [-7.864, 2.724, -0.334], [-3.145, 5.448, -0.334], [-4.718, 2.724, -0.334], [0.0, 0.0, -0.334], [-1.573, 2.724, -0.334], [-7.864, 4.54, 0.334], [-9.436, 1.816, 0.334], [-4.718, 4.54, 0.334], [-6.291, 1.816, 0.334], [-1.573, 4.54, 0.334], [-3.145, 1.816, 0.334], [-7.864, 4.54, 2.3], [-9.436, 1.816, 2.3], [-4.718, 4.54, 2.3], [-6.291, 1.816, 2.3], [-1.573, 4.54, 2.3], [-3.145, 1.816, 2.3], [-6.291, 5.448, 2.872], [-7.864, 2.724, 2.872], [-3.145, 5.448, 2.872], [-4.718, 2.724, 2.872], [0.0, 0.0, 2.872], [-1.573, 2.724, 2.872], [-6.288, 5.451, 4.773], [-7.858, 2.722, 4.778], [-3.153, 5.449, 4.771], [-4.721, 2.723, 4.778], [0.0, 0.004, 4.773], [-1.577, 2.724, 4.769], [-7.859, 4.544, 5.415], [-9.439, 1.824, 5.418], [-4.721, 4.538, 5.431], [-6.286, 1.812, 5.437], [-1.579, 4.542, 5.411], [-3.147, 1.815, 5.426], [-7.857, 4.543, 7.386], [-1.578, 4.544, 7.375], [-3.142, 1.812, 7.402], [-4.724, 4.533, 7.409], [-0.004, 1.834, 7.401], [-6.282, 1.803, 7.438], [-0.003, 5.448, 7.91], [-7.859, 2.738, 7.932], [-1.587, 2.746, 7.946], [-4.698, 2.725, 7.97], [-3.147, -0.008, 7.957], [-6.293, 5.421, 7.989], [-0.003, 5.47, 9.792], [-3.156, 5.417, 9.851], [-7.853, 2.745, 9.855], [-1.592, 2.776, 9.871], [-4.68, 2.71, 9.89], [-6.315, 5.399, 9.934], [-0.025, 1.832, 10.364], [-6.283, 1.804, 10.388], [-3.105, 1.766, 10.54], [-1.542, 4.594, 10.594], [-4.698, 4.524, 10.664], [-7.935, 4.545, 10.609], [-2.237, 0.559, 12.704], [-9.272, 4.437, 12.808], [-5.29, 1.765, 13.089], [-8.702, 1.71, 13.121], [-4.634, 4.509, 13.169], [-2.259, 3.168, 13.639], [-7.072, 4.427, 14.568], [-9.394, 3.002, 15.661], [-4.744, 2.994, 15.676], [-0.774, 0.282, 15.701], [-3.854, 0.29, 15.73], [-7.086, 1.538, 16.53], [-2.332, 2.997, 17.403], [-4.671, 1.535, 18.302], [-9.45, 1.534, 18.428], [-5.544, 4.275, 18.237], [-8.672, 4.249, 18.391], [-2.312, 0.123, 19.366], [-7.042, 1.531, 20.029]]}, "structure_relaxed_in_r2scan": {"lattice_angstrom": [[0.0, 5.448, 0.0], [-9.436, 0.0, 0.0], [-4.028, 1.827, 36.602]], "species": ["Pb", "Pd", "Pd", "Pb", "Pb", "Pb", "Pd", "Pb", "Pb", "Pd", "Pd", "N", "N", "N", "N", "N", "N", "Ga", "Ga", "Ga", "Ga", "Ga", "Ga", "N", "N", "N", "N", "N", "N", "Al", "Al", "Al", "Al", "Al", "Al", "N", "N", "N", "N", "N", "N", "Ga", "Ga", "Ga", "Ga", "Ga", "Ga", "N", "N", "N", "N", "N", "N", "Al", "Al", "Al", "Al", "Al", "Al", "N", "N", "N", "N", "N", "N", "Ga", "Ga", "Ga", "Ga", "Ga", "Ga", "N", "N", "N", "N", "N", "N", "Al", "Al", "Al", "Al", "Al", "Al", "N", "N", "N", "N", "N", "N", "Ga", "Ga", "Ga", "Ga", "Ga", "Ga", "N", "N", "N", "N", "N", "N", "Al", "Al", "Al", "Al", "Al", "Al", "N", "N", "N", "N", "N", "N", "Ga", "Ga", "Ga", "Ga", "Ga", "Ga", "Pd", "Pd", "Pb", "Pb", "Pd", "Pb", "Pb", "Pd", "Pd", "Pb", "Pb", "Pb", "Pb", "Pd", "Pd", "Pb", "Pb", "Pb", "Pb"], "cartesian_positions_angstrom": [[-9.343, 0.998, -15.759], [-5.373, 3.592, -15.449], [-0.744, 3.7, -15.606], [-6.138, 0.862, -15.254], [-2.975, 2.293, -14.758], [-7.583, 2.825, -12.706], [-4.791, 2.73, -12.687], [-0.042, 0.062, -12.666], [-3.495, 5.223, -12.659], [-1.27, 2.933, -12.716], [-6.359, 0.059, -12.66], [-4.722, 2.73, -10.526], [-1.544, 2.74, -10.557], [-6.308, 5.45, -10.487], [-7.844, 2.738, -10.437], [-3.168, 5.44, -10.439], [-0.011, 0.017, -10.416], [-3.132, 1.843, -9.925], [-6.266, 1.806, -9.853], [-4.759, 4.526, -9.838], [-9.439, 1.851, -9.843], [-1.589, 4.523, -9.846], [-7.854, 4.556, -9.82], [-3.14, 1.829, -7.916], [-6.283, 1.817, -7.875], [-4.727, 4.54, -7.873], [-1.576, 4.54, -7.88], [-0.0, 1.828, -7.874], [-7.864, 4.549, -7.86], [-3.15, 0.013, -7.336], [-4.71, 2.723, -7.318], [-0.005, 0.007, -7.316], [-7.858, 2.728, -7.313], [-1.578, 2.727, -7.314], [-6.29, 0.006, -7.302], [-6.291, 5.451, -5.409], [-7.862, 2.726, -5.416], [-3.146, 5.454, -5.43], [-4.714, 2.726, -5.419], [-0.003, 0.004, -5.418], [-1.575, 2.727, -5.418], [-7.866, 4.542, -4.762], [-9.437, 1.819, -4.763], [-4.715, 4.542, -4.765], [-6.288, 1.82, -4.761], [-1.576, 4.544, -4.766], [-3.145, 1.817, -4.762], [-7.864, 4.54, -2.798], [-9.436, 1.816, -2.798], [-4.718, 4.54, -2.798], [-6.291, 1.816, -2.798], [-1.573, 4.54, -2.798], [-3.145, 1.816, -2.798], [-6.291, 5.448, -2.226], [-7.864, 2.724, -2.226], [-3.145, 5.448, -2.226], [-4.718, 2.724, -2.226], [0.0, 0.0, -2.226], [-1.573, 2.724, -2.226], [-6.291, 5.448, -0.334], [-7.864, 2.724, -0.334], [-3.145, 5.448, -0.334], [-4.718, 2.724, -0.334], [0.0, 0.0, -0.334], [-1.573, 2.724, -0.334], [-7.864, 4.54, 0.334], [-9.436, 1.816, 0.334], [-4.718, 4.54, 0.334], [-6.291, 1.816, 0.334], [-1.573, 4.54, 0.334], [-3.145, 1.816, 0.334], [-7.864, 4.54, 2.3], [-9.436, 1.816, 2.3], [-4.718, 4.54, 2.3], [-6.291, 1.816, 2.3], [-1.573, 4.54, 2.3], [-3.145, 1.816, 2.3], [-6.291, 5.448, 2.872], [-7.864, 2.724, 2.872], [-3.145, 5.448, 2.872], [-4.718, 2.724, 2.872], [0.0, 0.0, 2.872], [-1.573, 2.724, 2.872], [-6.283, 5.452, 4.772], [-7.852, 2.724, 4.776], [-3.147, 5.45, 4.77], [-4.715, 2.726, 4.777], [0.006, 0.005, 4.773], [-1.57, 2.725, 4.768], [-7.853, 4.545, 5.415], [-9.432, 1.826, 5.418], [-4.716, 4.541, 5.432], [-6.28, 1.812, 5.437], [-1.573, 4.543, 5.41], [-3.141, 1.817, 5.425], [-7.848, 4.548, 7.381], [-1.57, 4.55, 7.369], [-3.13, 1.817, 7.395], [-4.715, 4.538, 7.406], [0.008, 1.838, 7.393], [-6.272, 1.809, 7.424], [0.005, 5.453, 7.912], [-7.845, 2.741, 7.938], [-1.574, 2.75, 7.952], [-4.688, 2.727, 7.975], [-3.137, -0.003, 7.963], [-6.284, 5.431, 7.995], [0.003, 5.481, 9.785], [-3.144, 5.418, 9.851], [-7.831, 2.752, 9.85], [-1.573, 2.777, 9.864], [-4.664, 2.715, 9.883], [-6.305, 5.407, 9.929], [-0.002, 1.843, 10.387], [-6.267, 1.809, 10.428], [-3.087, 1.773, 10.556], [-1.528, 4.595, 10.615], [-4.688, 4.525, 10.662], [-7.927, 4.552, 10.607], [-2.327, 0.562, 12.709], [-9.313, 4.424, 12.762], [-5.279, 1.767, 13.07], [-8.746, 1.683, 13.14], [-4.682, 4.488, 13.186], [-2.268, 3.171, 13.616], [-7.138, 4.386, 14.554], [-9.443, 2.992, 15.701], [-4.802, 2.952, 15.694], [-0.802, 0.266, 15.702], [-3.918, 0.256, 15.715], [-7.134, 1.509, 16.525], [-2.389, 2.962, 17.457], [-4.717, 1.503, 18.331], [-9.496, 1.515, 18.411], [-5.53, 4.233, 18.284], [-8.712, 4.225, 18.439], [-2.33, 0.098, 19.491], [-7.103, 1.504, 20.115]]}}, {"contact_face": "(101)", "contact_strains_percent": [-0.1, -4.9], "area_angstrom2": 60.0, "formula": "Al28Ga35N63Pb28Pd15", "electron_barrier_eV": 1.38, "hole_barrier_eV": 2.81, "interface_energy_J_per_m2": 1.52, "rough_electron_barrier_at_the_opposite_face_eV": 2.7, "k_mesh": [6, 2, 1], "largest_force_eV_per_angstrom": 0.107, "relaxation_settled": true, "thickest_mixed_layer_angstrom": 0.0, "contact_atoms": 43, "contact_atoms_over_3.6_angstrom_from_the_semiconductors": 30, "structure_from_the_learned_potential": {"lattice_angstrom": [[0.0, 5.448, 0.0], [-11.009, -2.724, 0.0], [-2.269, -3.01, 40.104]], "species": ["Pb", "Pb", "Pd", "Pd", "Pb", "Pb", "Pb", "Pd", "Pb", "Pd", "Pb", "Pb", "Pd", "N", "N", "N", "N", "N", "N", "N", "Ga", "Ga", "Ga", "Ga", "Ga", "Ga", "Ga", "N", "N", "N", "N", "N", "N", "N", "Al", "Al", "Al", "Al", "Al", "Al", "Al", "N", "N", "N", "N", "N", "N", "N", "Ga", "Ga", "Ga", "Ga", "Ga", "Ga", "Ga", "N", "N", "N", "N", "N", "N", "N", "Al", "Al", "Al", "Al", "Al", "Al", "Al", "N", "N", "N", "N", "N", "N", "N", "Ga", "Ga", "Ga", "Ga", "Ga", "Ga", "Ga", "N", "N", "N", "N", "N", "N", "N", "Al", "Al", "Al", "Al", "Al", "Al", "Al", "N", "N", "N", "N", "N", "N", "N", "Ga", "Ga", "Ga", "Ga", "Ga", "Ga", "Ga", "N", "N", "N", "N", "N", "N", "N", "Al", "Al", "Al", "Al", "Al", "Al", "Al", "N", "N", "N", "N", "N", "N", "Ga", "N", "Ga", "Ga", "Ga", "Ga", "Ga", "Ga", "Pd", "Pb", "Pb", "Pd", "Pb", "Pb", "Pb", "Pb", "Pd", "Pd", "Pb", "Pb", "Pb", "Pb", "Pd", "Pd", "Pb", "Pb", "Pb", "Pb", "Pd", "Pd", "Pb", "Pb", "Pb", "Pb", "Pd", "Pd", "Pb", "Pb"], "cartesian_positions_angstrom": [[-3.791, 0.555, -15.847], [-9.348, -0.851, -15.582], [-8.608, 1.791, -15.342], [-3.101, 3.222, -15.343], [-0.508, 4.728, -15.19], [-5.967, 3.204, -14.93], [-6.416, 0.287, -12.793], [-9.343, 0.235, -12.776], [-1.251, 2.524, -12.735], [-4.303, 2.611, -12.753], [-8.514, 2.968, -12.657], [-3.176, -0.169, -12.68], [-0.261, 5.306, -12.583], [-4.698, 2.71, -10.588], [-9.432, 0.013, -10.554], [-6.298, 0.009, -10.506], [-7.886, 2.745, -10.457], [-1.56, 2.707, -10.456], [-0.007, 5.44, -10.465], [-3.149, -0.023, -10.415], [-6.274, 1.842, -9.902], [-4.74, -0.942, -9.877], [-7.878, -0.875, -9.854], [-3.152, 1.817, -9.859], [-10.977, -0.914, -9.853], [-9.452, 1.794, -9.834], [-1.562, 4.523, -9.822], [-6.287, 1.822, -7.919], [-4.729, -0.917, -7.903], [-7.867, -0.899, -7.891], [-3.149, 1.817, -7.888], [-10.998, -0.911, -7.881], [-9.437, 1.811, -7.874], [-1.57, 4.534, -7.865], [-7.859, 2.727, -7.333], [-3.153, -0.004, -7.33], [-6.291, 0.007, -7.334], [-4.72, 2.723, -7.321], [0.001, 5.447, -7.308], [-1.571, 2.716, -7.317], [-9.435, -0.001, -7.303], [-9.436, -0.0, -5.413], [-6.291, 0.004, -5.433], [-7.862, 2.726, -5.433], [-3.15, -0.002, -5.43], [-4.721, 2.724, -5.425], [-0.0, 0.0, -5.416], [-1.574, 2.72, -5.421], [-11.01, -0.908, -4.757], [-7.86, -0.908, -4.764], [-9.434, 1.819, -4.761], [-4.721, -0.907, -4.765], [-6.292, 1.817, -4.763], [-1.576, 4.539, -4.764], [-3.148, 1.814, -4.764], [-11.009, -0.908, -2.798], [-7.864, -0.908, -2.798], [-9.436, 1.816, -2.798], [-4.718, -0.908, -2.798], [-6.291, 1.816, -2.798], [-1.573, 4.54, -2.798], [-3.145, 1.816, -2.798], [-9.436, 0.0, -2.226], [-6.291, 0.0, -2.226], [-7.864, 2.724, -2.226], [-3.145, 0.0, -2.226], [-4.718, 2.724, -2.226], [0.0, 0.0, -2.226], [-1.573, 2.724, -2.226], [-9.436, 0.0, -0.334], [-6.291, 0.0, -0.334], [-7.864, 2.724, -0.334], [-3.145, 0.0, -0.334], [-4.718, 2.724, -0.334], [0.0, 0.0, -0.334], [-1.573, 2.724, -0.334], [-11.009, -0.908, 0.334], [-7.864, -0.908, 0.334], [-9.436, 1.816, 0.334], [-4.718, -0.908, 0.334], [-6.291, 1.816, 0.334], [-1.573, 4.54, 0.334], [-3.145, 1.816, 0.334], [-11.009, -0.908, 2.3], [-7.864, -0.908, 2.3], [-9.436, 1.816, 2.3], [-4.718, -0.908, 2.3], [-6.291, 1.816, 2.3], [-1.573, 4.54, 2.3], [-3.145, 1.816, 2.3], [-9.436, 0.0, 2.872], [-6.291, 0.0, 2.872], [-7.864, 2.724, 2.872], [-3.145, 0.0, 2.872], [-4.718, 2.724, 2.872], [0.0, 0.0, 2.872], [-1.573, 2.724, 2.872], [-9.442, 0.0, 4.779], [-6.298, -0.0, 4.773], [-7.869, 2.723, 4.772], [-3.138, 0.002, 4.778], [-4.715, 2.722, 4.766], [-0.001, 0.0, 4.779], [-1.575, 2.725, 4.773], [-11.018, -0.907, 5.429], [-7.872, -0.912, 5.423], [-9.439, 1.817, 5.429], [-4.717, -0.908, 5.402], [-6.29, 1.822, 5.409], [-1.568, 4.534, 5.434], [-3.144, 1.821, 5.428], [-4.716, -0.905, 7.364], [-0.015, 1.816, 7.407], [-6.283, 1.825, 7.378], [-1.564, 4.528, 7.424], [-7.876, -0.92, 7.413], [-9.434, 1.816, 7.414], [-3.146, 1.827, 7.41], [-6.282, 0.008, 7.897], [-3.15, 0.001, 7.919], [-7.847, 2.701, 7.953], [-9.46, -0.005, 7.951], [-1.574, 2.71, 8.001], [0.003, 0.012, 7.969], [-4.722, 2.744, 7.949], [-6.296, 0.014, 9.776], [-3.153, 0.004, 9.808], [-9.461, -0.004, 9.865], [0.007, 0.025, 9.878], [-4.733, 2.784, 9.861], [-1.589, 2.698, 9.958], [-3.22, 1.794, 10.514], [-7.824, 2.679, 9.902], [-9.441, 1.815, 10.499], [-7.859, -0.913, 10.334], [-1.577, 4.549, 10.445], [-4.736, -0.836, 10.534], [-6.226, 1.774, 10.598], [-10.99, -0.901, 10.738], [-4.868, 0.801, 12.644], [-1.898, 0.366, 12.969], [-7.433, -0.652, 13.048], [-10.512, -0.872, 13.257], [-4.29, 3.433, 13.415], [-9.706, 1.851, 13.324], [-1.394, 3.135, 15.043], [-6.885, 1.913, 15.001], [-6.088, -0.835, 15.488], [-0.527, 0.349, 15.532], [-3.535, 0.475, 15.856], [-9.086, -0.895, 15.92], [-4.364, 3.107, 17.423], [-9.853, 1.71, 17.479], [-1.814, 4.468, 17.792], [-7.332, 3.142, 17.796], [-1.045, 1.738, 18.218], [-6.56, 0.415, 18.197], [-3.738, 0.34, 19.711], [-9.232, -1.03, 19.779], [-2.96, 3.067, 20.144], [-8.475, 1.69, 20.172], [-0.403, 4.429, 20.51], [-5.921, 3.101, 20.493], [-1.169, 1.611, 22.028], [-6.735, 0.266, 22.064], [-9.697, 0.29, 22.555], [-4.191, 1.66, 22.425], [-8.932, 2.983, 22.906], [-3.373, 4.401, 22.852]]}, "structure_relaxed_in_r2scan": {"lattice_angstrom": [[0.0, 5.448, 0.0], [-11.009, -2.724, 0.0], [-2.189, -3.035, 40.143]], "species": ["Pb", "Pb", "Pd", "Pd", "Pb", "Pb", "Pb", "Pd", "Pb", "Pd", "Pb", "Pb", "Pd", "N", "N", "N", "N", "N", "N", "N", "Ga", "Ga", "Ga", "Ga", "Ga", "Ga", "Ga", "N", "N", "N", "N", "N", "N", "N", "Al", "Al", "Al", "Al", "Al", "Al", "Al", "N", "N", "N", "N", "N", "N", "N", "Ga", "Ga", "Ga", "Ga", "Ga", "Ga", "Ga", "N", "N", "N", "N", "N", "N", "N", "Al", "Al", "Al", "Al", "Al", "Al", "Al", "N", "N", "N", "N", "N", "N", "N", "Ga", "Ga", "Ga", "Ga", "Ga", "Ga", "Ga", "N", "N", "N", "N", "N", "N", "N", "Al", "Al", "Al", "Al", "Al", "Al", "Al", "N", "N", "N", "N", "N", "N", "N", "Ga", "Ga", "Ga", "Ga", "Ga", "Ga", "Ga", "N", "N", "N", "N", "N", "N", "N", "Al", "Al", "Al", "Al", "Al", "Al", "Al", "N", "N", "N", "N", "N", "N", "Ga", "N", "Ga", "Ga", "Ga", "Ga", "Ga", "Ga", "Pd", "Pb", "Pb", "Pd", "Pb", "Pb", "Pb", "Pb", "Pd", "Pd", "Pb", "Pb", "Pb", "Pb", "Pd", "Pd", "Pb", "Pb", "Pb", "Pb", "Pd", "Pd", "Pb", "Pb", "Pb", "Pb", "Pd", "Pd", "Pb", "Pb"], "cartesian_positions_angstrom": [[-3.849, 0.583, -15.798], [-9.408, -0.829, -15.519], [-8.623, 1.785, -15.336], [-3.116, 3.25, -15.346], [-0.551, 4.79, -15.181], [-5.975, 3.266, -14.877], [-6.402, 0.338, -12.79], [-9.35, 0.19, -12.764], [-1.245, 2.514, -12.732], [-4.304, 2.601, -12.738], [-8.524, 2.939, -12.641], [-3.172, -0.17, -12.655], [-0.265, 5.312, -12.579], [-4.693, 2.713, -10.568], [-9.43, 0.01, -10.541], [-6.292, 0.009, -10.512], [-7.884, 2.745, -10.458], [-1.548, 2.704, -10.45], [-0.001, 5.441, -10.449], [-3.145, -0.023, -10.401], [-6.268, 1.839, -9.901], [-4.738, -0.941, -9.871], [-7.872, -0.873, -9.858], [-3.146, 1.82, -9.857], [-10.973, -0.917, -9.846], [-9.451, 1.79, -9.833], [-1.553, 4.521, -9.822], [-6.286, 1.822, -7.914], [-4.728, -0.916, -7.895], [-7.864, -0.899, -7.889], [-3.146, 1.817, -7.882], [-10.995, -0.911, -7.871], [-9.434, 1.81, -7.87], [-1.568, 4.533, -7.859], [-7.858, 2.727, -7.331], [-3.15, -0.005, -7.327], [-6.29, 0.006, -7.329], [-4.719, 2.723, -7.319], [0.003, 5.446, -7.306], [-1.568, 2.715, -7.312], [-9.432, -0.002, -7.3], [-9.433, -0.001, -5.409], [-6.29, 0.004, -5.428], [-7.86, 2.726, -5.429], [-3.148, -0.002, -5.425], [-4.719, 2.723, -5.422], [0.002, -0.001, -5.412], [-1.572, 2.719, -5.415], [-11.008, -0.909, -4.758], [-7.858, -0.908, -4.764], [-9.432, 1.818, -4.762], [-4.719, -0.908, -4.766], [-6.291, 1.817, -4.764], [-1.575, 4.538, -4.765], [-3.147, 1.813, -4.764], [-11.009, -0.908, -2.798], [-7.864, -0.908, -2.798], [-9.436, 1.816, -2.798], [-4.718, -0.908, -2.798], [-6.291, 1.816, -2.798], [-1.573, 4.54, -2.798], [-3.145, 1.816, -2.798], [-9.436, 0.0, -2.226], [-6.291, 0.0, -2.226], [-7.864, 2.724, -2.226], [-3.145, 0.0, -2.226], [-4.718, 2.724, -2.226], [0.0, 0.0, -2.226], [-1.573, 2.724, -2.226], [-9.436, 0.0, -0.334], [-6.291, 0.0, -0.334], [-7.864, 2.724, -0.334], [-3.145, 0.0, -0.334], [-4.718, 2.724, -0.334], [0.0, 0.0, -0.334], [-1.573, 2.724, -0.334], [-11.009, -0.908, 0.334], [-7.864, -0.908, 0.334], [-9.436, 1.816, 0.334], [-4.718, -0.908, 0.334], [-6.291, 1.816, 0.334], [-1.573, 4.54, 0.334], [-3.145, 1.816, 0.334], [-11.009, -0.908, 2.3], [-7.864, -0.908, 2.3], [-9.436, 1.816, 2.3], [-4.718, -0.908, 2.3], [-6.291, 1.816, 2.3], [-1.573, 4.54, 2.3], [-3.145, 1.816, 2.3], [-9.436, 0.0, 2.872], [-6.291, 0.0, 2.872], [-7.864, 2.724, 2.872], [-3.145, 0.0, 2.872], [-4.718, 2.724, 2.872], [0.0, 0.0, 2.872], [-1.573, 2.724, 2.872], [-9.441, -0.003, 4.777], [-6.298, -0.005, 4.773], [-7.867, 2.72, 4.77], [-3.138, -0.0, 4.775], [-4.715, 2.718, 4.765], [0.001, -0.003, 4.777], [-1.573, 2.722, 4.77], [-11.016, -0.911, 5.43], [-7.872, -0.917, 5.424], [-9.437, 1.812, 5.431], [-4.715, -0.913, 5.403], [-6.29, 1.818, 5.411], [-1.567, 4.531, 5.432], [-3.142, 1.818, 5.428], [-4.716, -0.914, 7.36], [-0.014, 1.81, 7.402], [-6.284, 1.816, 7.376], [-1.565, 4.522, 7.408], [-7.875, -0.929, 7.404], [-9.434, 1.806, 7.409], [-3.145, 1.818, 7.404], [-6.284, -0.003, 7.904], [-3.148, -0.009, 7.926], [-7.85, 2.693, 7.966], [-9.456, -0.014, 7.961], [-1.574, 2.709, 8.006], [0.001, 0.001, 7.973], [-4.721, 2.734, 7.954], [-6.292, -0.008, 9.776], [-3.15, -0.013, 9.806], [-9.458, -0.024, 9.866], [0.009, 0.006, 9.869], [-4.729, 2.768, 9.862], [-1.586, 2.693, 9.947], [-3.212, 1.781, 10.534], [-7.824, 2.664, 9.903], [-9.441, 1.798, 10.515], [-7.853, -0.93, 10.376], [-1.577, 4.538, 10.493], [-4.729, -0.854, 10.547], [-6.224, 1.754, 10.608], [-10.997, -0.923, 10.714], [-4.881, 0.821, 12.629], [-1.922, 0.385, 12.934], [-7.422, -0.578, 13.045], [-10.54, -0.863, 13.233], [-4.339, 3.456, 13.412], [-9.716, 1.87, 13.354], [-1.412, 3.164, 14.992], [-6.914, 1.912, 15.027], [-6.102, -0.859, 15.496], [-0.559, 0.36, 15.498], [-3.546, 0.467, 15.842], [-9.099, -0.88, 15.904], [-4.382, 3.127, 17.414], [-9.866, 1.743, 17.48], [-1.813, 4.476, 17.775], [-7.35, 3.17, 17.841], [-1.043, 1.753, 18.198], [-6.564, 0.432, 18.217], [-3.717, 0.356, 19.723], [-9.259, -0.998, 19.785], [-2.949, 3.079, 20.135], [-8.516, 1.712, 20.224], [-0.41, 4.464, 20.561], [-5.929, 3.122, 20.544], [-1.138, 1.664, 22.061], [-6.713, 0.298, 22.089], [-9.658, 0.358, 22.737], [-4.153, 1.722, 22.475], [-8.869, 3.03, 22.925], [-3.348, 4.445, 22.898]]}}, {"contact_face": "(112)", "contact_strains_percent": [-3.7, -4.7], "area_angstrom2": 51.4, "formula": "Al24Ga30N54Pb22Pd13", "electron_barrier_eV": 1.5, "hole_barrier_eV": 2.68, "interface_energy_J_per_m2": 1.52, "rough_electron_barrier_at_the_opposite_face_eV": 2.89, "k_mesh": [6, 4, 1], "largest_force_eV_per_angstrom": 0.113, "relaxation_settled": true, "thickest_mixed_layer_angstrom": 0.0, "contact_atoms": 35, "contact_atoms_over_3.6_angstrom_from_the_semiconductors": 23, "structure_from_the_learned_potential": {"lattice_angstrom": [[0.0, 5.448, 0.0], [-9.436, 0.0, 0.0], [-3.492, -0.392, 38.977]], "species": ["Pb", "Pd", "Pd", "Pb", "Pb", "Pb", "Pb", "Pd", "Pb", "Pd", "N", "N", "N", "N", "N", "N", "Ga", "Ga", "Ga", "Ga", "Ga", "Ga", "N", "N", "N", "N", "N", "N", "Al", "Al", "Al", "Al", "Al", "Al", "N", "N", "N", "N", "N", "N", "Ga", "Ga", "Ga", "Ga", "Ga", "Ga", "N", "N", "N", "N", "N", "N", "Al", "Al", "Al", "Al", "Al", "Al", "N", "N", "N", "N", "N", "N", "Ga", "Ga", "Ga", "Ga", "Ga", "Ga", "N", "N", "N", "N", "N", "N", "Al", "Al", "Al", "Al", "Al", "Al", "N", "N", "N", "N", "N", "N", "Ga", "Ga", "Ga", "Ga", "Ga", "Ga", "N", "N", "N", "N", "N", "N", "Al", "Al", "Al", "Al", "Al", "Al", "N", "N", "N", "N", "N", "N", "Ga", "Ga", "Ga", "Ga", "Ga", "Ga", "Pd", "Pd", "Pd", "Pb", "Pb", "Pb", "Pb", "Pd", "Pd", "Pb", "Pb", "Pb", "Pb", "Pb", "Pb", "Pd", "Pd", "Pb", "Pb", "Pb", "Pb", "Pd", "Pd", "Pb", "Pb"], "cartesian_positions_angstrom": [[-4.32, 1.319, -15.648], [-5.18, 4.099, -15.383], [-0.506, 4.171, -15.218], [-1.082, 1.444, -15.147], [-6.497, 0.039, -12.914], [-4.55, 2.719, -12.766], [-8.265, 2.746, -12.726], [-9.418, 5.399, -12.717], [-2.743, 5.389, -12.676], [-1.58, 2.757, -12.684], [-6.283, 5.441, -10.544], [-9.426, 5.448, -10.536], [-1.588, 2.724, -10.514], [-4.726, 2.726, -10.472], [-7.884, 2.723, -10.457], [-3.128, 5.447, -10.426], [-7.864, 4.552, -9.871], [-6.306, 1.805, -9.876], [-0.029, 1.798, -9.861], [-4.722, 4.552, -9.86], [-1.537, 4.524, -9.843], [-3.136, 1.826, -9.84], [-6.293, 1.812, -7.903], [-7.861, 4.544, -7.898], [-4.722, 4.541, -7.893], [-0.008, 1.81, -7.889], [-3.145, 1.82, -7.878], [-1.562, 4.535, -7.877], [-7.867, 2.723, -7.337], [-3.143, -0.002, -7.327], [-4.723, 2.724, -7.325], [-6.292, 0.001, -7.322], [0.005, 5.447, -7.314], [-1.572, 2.722, -7.309], [-6.292, 5.449, -5.426], [-7.864, 2.725, -5.434], [-3.146, 5.447, -5.427], [-4.722, 2.725, -5.427], [0.001, 0.0, -5.419], [-1.574, 2.723, -5.416], [-7.863, 4.538, -4.763], [-9.434, 1.817, -4.762], [-4.719, 4.54, -4.764], [-6.294, 1.817, -4.764], [-1.574, 4.541, -4.762], [-3.149, 1.815, -4.764], [-7.864, 4.54, -2.798], [-9.436, 1.816, -2.798], [-4.718, 4.54, -2.798], [-6.291, 1.816, -2.798], [-1.573, 4.54, -2.798], [-3.145, 1.816, -2.798], [-6.291, 5.448, -2.226], [-7.864, 2.724, -2.226], [-3.145, 5.448, -2.226], [-4.718, 2.724, -2.226], [0.0, 0.0, -2.226], [-1.573, 2.724, -2.226], [-6.291, 5.448, -0.334], [-7.864, 2.724, -0.334], [-3.145, 5.448, -0.334], [-4.718, 2.724, -0.334], [0.0, 0.0, -0.334], [-1.573, 2.724, -0.334], [-7.864, 4.54, 0.334], [-9.436, 1.816, 0.334], [-4.718, 4.54, 0.334], [-6.291, 1.816, 0.334], [-1.573, 4.54, 0.334], [-3.145, 1.816, 0.334], [-7.864, 4.54, 2.3], [-9.436, 1.816, 2.3], [-4.718, 4.54, 2.3], [-6.291, 1.816, 2.3], [-1.573, 4.54, 2.3], [-3.145, 1.816, 2.3], [-6.291, 5.448, 2.872], [-7.864, 2.724, 2.872], [-3.145, 5.448, 2.872], [-4.718, 2.724, 2.872], [0.0, 0.0, 2.872], [-1.573, 2.724, 2.872], [-6.292, 5.447, 4.777], [-7.86, 2.723, 4.779], [-3.146, 5.447, 4.772], [-4.724, 2.723, 4.779], [-0.002, -0.001, 4.772], [-1.574, 2.731, 4.773], [-7.866, 4.542, 5.42], [-9.439, 1.816, 5.41], [-4.717, 4.542, 5.42], [-6.292, 1.81, 5.428], [-1.573, 4.546, 5.429], [-3.144, 1.816, 5.41], [-3.139, 1.818, 7.379], [-0.006, 1.818, 7.38], [-7.868, 4.538, 7.402], [-4.713, 4.538, 7.402], [-1.572, 4.556, 7.42], [-6.29, 1.796, 7.442], [-7.887, 2.724, 7.926], [-1.572, 2.723, 7.932], [-4.694, 2.723, 7.926], [-9.426, 0.022, 7.963], [-3.155, 0.022, 7.962], [-6.291, 5.404, 7.963], [-1.574, 2.757, 9.828], [-7.883, 2.699, 9.836], [-4.701, 2.698, 9.836], [-3.166, 0.046, 9.882], [-9.418, 0.047, 9.883], [-6.292, 5.37, 9.914], [-6.293, 1.783, 10.24], [-1.574, 4.578, 10.364], [-4.678, 4.487, 10.601], [-7.907, 4.488, 10.605], [-0.037, 1.871, 10.643], [-3.111, 1.869, 10.643], [-1.576, 1.807, 12.788], [-8.609, 3.344, 12.848], [-3.982, 3.34, 12.842], [-4.643, 0.616, 13.163], [-7.946, 0.616, 13.16], [-1.581, 4.621, 13.672], [-6.294, 3.397, 14.634], [-3.949, 4.804, 15.695], [-8.638, 4.806, 15.692], [-3.136, 2.09, 15.689], [-0.036, 2.09, 15.667], [-6.286, 0.821, 16.576], [-1.584, 4.844, 17.397], [-4.72, 3.545, 18.389], [-7.832, 3.538, 18.32], [-8.665, 0.807, 18.336], [-3.919, 0.816, 18.394], [-1.599, 2.264, 19.239], [-6.284, 0.811, 20.118], [-0.08, 4.996, 20.948], [-3.163, 5.037, 21.149], [-3.92, 2.314, 21.082], [-8.652, 2.298, 20.907], [-6.282, 3.66, 22.018], [-1.576, 2.453, 22.831]]}, "structure_relaxed_in_r2scan": {"lattice_angstrom": [[0.0, 5.448, 0.0], [-9.436, 0.0, 0.0], [-3.631, -0.319, 39.081]], "species": ["Pb", "Pd", "Pd", "Pb", "Pb", "Pb", "Pb", "Pd", "Pb", "Pd", "N", "N", "N", "N", "N", "N", "Ga", "Ga", "Ga", "Ga", "Ga", "Ga", "N", "N", "N", "N", "N", "N", "Al", "Al", "Al", "Al", "Al", "Al", "N", "N", "N", "N", "N", "N", "Ga", "Ga", "Ga", "Ga", "Ga", "Ga", "N", "N", "N", "N", "N", "N", "Al", "Al", "Al", "Al", "Al", "Al", "N", "N", "N", "N", "N", "N", "Ga", "Ga", "Ga", "Ga", "Ga", "Ga", "N", "N", "N", "N", "N", "N", "Al", "Al", "Al", "Al", "Al", "Al", "N", "N", "N", "N", "N", "N", "Ga", "Ga", "Ga", "Ga", "Ga", "Ga", "N", "N", "N", "N", "N", "N", "Al", "Al", "Al", "Al", "Al", "Al", "N", "N", "N", "N", "N", "N", "Ga", "Ga", "Ga", "Ga", "Ga", "Ga", "Pd", "Pd", "Pd", "Pb", "Pb", "Pb", "Pb", "Pd", "Pd", "Pb", "Pb", "Pb", "Pb", "Pb", "Pb", "Pd", "Pd", "Pb", "Pb", "Pb", "Pb", "Pd", "Pd", "Pb", "Pb"], "cartesian_positions_angstrom": [[-4.33, 1.237, -15.61], [-5.119, 4.011, -15.694], [-0.387, 4.05, -15.184], [-1.056, 1.332, -15.118], [-6.453, 0.03, -12.876], [-4.619, 2.764, -12.754], [-8.258, 2.761, -12.713], [-9.396, 5.414, -12.711], [-2.751, 5.375, -12.665], [-1.591, 2.711, -12.697], [-6.284, 5.456, -10.517], [-9.428, 5.455, -10.517], [-1.589, 2.731, -10.5], [-4.732, 2.735, -10.457], [-7.892, 2.734, -10.441], [-3.125, 5.454, -10.42], [-7.866, 4.563, -9.865], [-6.311, 1.816, -9.865], [-0.037, 1.804, -9.862], [-4.723, 4.56, -9.852], [-1.536, 4.527, -9.846], [-3.138, 1.835, -9.844], [-6.297, 1.819, -7.886], [-7.864, 4.55, -7.883], [-4.723, 4.548, -7.878], [-0.012, 1.815, -7.877], [-3.15, 1.825, -7.87], [-1.565, 4.54, -7.868], [-7.872, 2.728, -7.334], [-3.144, 0.003, -7.326], [-4.725, 2.729, -7.322], [-6.295, 0.006, -7.318], [0.001, 5.452, -7.312], [-1.575, 2.727, -7.31], [-6.292, 5.451, -5.417], [-7.866, 2.727, -5.425], [-3.146, 5.45, -5.42], [-4.722, 2.727, -5.419], [0.0, 0.002, -5.412], [-1.575, 2.726, -5.411], [-7.864, 4.541, -4.767], [-9.436, 1.819, -4.766], [-4.719, 4.543, -4.768], [-6.295, 1.82, -4.768], [-1.574, 4.543, -4.766], [-3.149, 1.817, -4.768], [-7.864, 4.54, -2.798], [-9.436, 1.816, -2.798], [-4.718, 4.54, -2.798], [-6.291, 1.816, -2.798], [-1.573, 4.54, -2.798], [-3.145, 1.816, -2.798], [-6.291, 5.448, -2.226], [-7.864, 2.724, -2.226], [-3.145, 5.448, -2.226], [-4.718, 2.724, -2.226], [0.0, 0.0, -2.226], [-1.573, 2.724, -2.226], [-6.291, 5.448, -0.334], [-7.864, 2.724, -0.334], [-3.145, 5.448, -0.334], [-4.718, 2.724, -0.334], [0.0, 0.0, -0.334], [-1.573, 2.724, -0.334], [-7.864, 4.54, 0.334], [-9.436, 1.816, 0.334], [-4.718, 4.54, 0.334], [-6.291, 1.816, 0.334], [-1.573, 4.54, 0.334], [-3.145, 1.816, 0.334], [-7.864, 4.54, 2.3], [-9.436, 1.816, 2.3], [-4.718, 4.54, 2.3], [-6.291, 1.816, 2.3], [-1.573, 4.54, 2.3], [-3.145, 1.816, 2.3], [-6.291, 5.448, 2.872], [-7.864, 2.724, 2.872], [-3.145, 5.448, 2.872], [-4.718, 2.724, 2.872], [0.0, 0.0, 2.872], [-1.573, 2.724, 2.872], [-6.291, 5.445, 4.771], [-7.86, 2.723, 4.773], [-3.147, 5.446, 4.767], [-4.723, 2.723, 4.772], [0.001, -0.002, 4.766], [-1.573, 2.729, 4.767], [-7.865, 4.54, 5.428], [-9.438, 1.815, 5.417], [-4.717, 4.54, 5.428], [-6.291, 1.808, 5.432], [-1.573, 4.546, 5.429], [-3.144, 1.815, 5.417], [-3.142, 1.819, 7.372], [-0.005, 1.817, 7.373], [-7.869, 4.536, 7.396], [-4.714, 4.536, 7.396], [-1.573, 4.556, 7.394], [-6.292, 1.794, 7.41], [-7.879, 2.717, 7.945], [-1.573, 2.731, 7.94], [-4.705, 2.716, 7.944], [-9.434, 0.016, 7.975], [-3.149, 0.018, 7.973], [-6.292, 5.411, 7.983], [-1.572, 2.773, 9.817], [-7.874, 2.689, 9.838], [-4.712, 2.69, 9.837], [-3.156, 0.046, 9.873], [-9.427, 0.043, 9.878], [-6.293, 5.369, 9.914], [-6.293, 1.775, 10.366], [-1.575, 4.581, 10.476], [-4.67, 4.488, 10.601], [-7.913, 4.484, 10.608], [-0.045, 1.868, 10.638], [-3.102, 1.87, 10.641], [-1.572, 1.782, 12.756], [-8.651, 3.408, 12.821], [-3.947, 3.383, 12.794], [-4.609, 0.648, 13.145], [-7.973, 0.662, 13.14], [-1.589, 4.612, 13.682], [-6.278, 3.442, 14.575], [-3.936, 4.853, 15.713], [-8.605, 4.823, 15.718], [-3.161, 2.14, 15.693], [-0.019, 2.105, 15.651], [-6.257, 0.843, 16.553], [-1.584, 4.872, 17.47], [-4.689, 3.564, 18.404], [-7.803, 3.537, 18.31], [-8.65, 0.82, 18.304], [-3.922, 0.827, 18.46], [-1.61, 2.258, 19.323], [-6.267, 0.757, 20.216], [-0.051, 4.96, 20.913], [-3.147, 4.987, 21.26], [-3.931, 2.266, 21.158], [-8.614, 2.237, 20.855], [-6.259, 3.638, 22.098], [-1.644, 2.306, 22.946]]}}], "notes_on_the_results": {"notes": ["the search could add or remove atoms at the chemical potentials given, as if from a reservoir, and the interface energy includes what that gained; had the two crystals been their only source, with pure elements left over or the alloy's proportions shifted, the same cells would give 1.60 J/m², or less if those elements reacted in turn"]}, "run_times": ["structure search with the learned potential PET-MAD, 4 runs (138 to 169 atoms): 472 to 834 s each on 16 vCPUs (AMD EPYC, Intel Xeon).", "r²SCAN relaxation in our DFT code, 4 runs (138 to 169 atoms): 493 to 744 s each on 16 vCPUs (Intel Xeon).", "r²SCAN single point in our DFT code (164 atoms): 1,084 s on 16 vCPUs (Intel Xeon).", "r²SCAN single point in our DFT code, 3 runs (138 to 169 atoms): 223 to 239 s each on 16 vCPUs (AMD EPYC, Intel Xeon)."]}